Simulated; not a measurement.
{"formula": "Ac2PuN4", "space_group": "I4/mmm", "property": "plasma frequency and Fermi velocity", "method": {"name": "r²SCAN", "program": "The DFT code and BoltzTraP2 26.3.1", "known_error": "In our tests on 28 metals, its plasma frequencies missed the measured ones by 13% in the median and were mostly too high, most of all in the magnets Fe and FeSn, at 1.7 and 2.6 times the measured."}, "notes": ["BoltzTraP2 interpolated the bands from 380 irreducible k-points. The sums over the Fermi surface are at 300 K, without spin–orbit coupling. The plasma frequency is Drude's, unscreened. All electrons are taken to have one mean free path λ, which isn't calculated. Correlations that make electrons heavier are left out.", "In reality an actinide's 5f bands are much changed by spin–orbit coupling and by correlation, which are left out, so these figures are only a rough guide wherever those bands reach the Fermi level.", "These are the figures of the magnetic order that is given, and can change much with that order.", "The remaining notes are on the crystal's structure and ground state.", "A partly filled 5f shell has several states in r²SCAN, and a calculation can end in one that is up to 0.1 eV per atom above the lowest, with another gap and another ranking of the magnetic orders. In our tests, r²SCAN's volumes for metals with moments on plutonium ran from 6% too small to 10% too large.", "The ground state's moments on plutonium are the spins alone, without the orbital moments that spin–orbit coupling brings. The real moments on plutonium, and their order, may be quite different, and in many such metals they vanish.", "DFT can miss strong correlation in the 5f bands of plutonium, so the real states at the Fermi level may be quite different.", "r²SCAN can give a metal moments that are too large, or that the real one lacks, and can choose the wrong order."], "structure": {"cell": {"a": 4.246, "c": 13.356}, "sites": [["Ac", "4e", 0, 0, 0.3539], ["Pu", "2a", 0, 0, 0], ["N", "4c", 0, 0.5, 0], ["N", "4e", 0, 0, 0.1633]], "relaxed_in": "r²SCAN", "starting_structure": "a calculated one from the Alexandria database"}, "values": {"plasma_frequency_eV": 1.68, "rms_fermi_velocity_1e5_m_per_s": 2.67, "resistivity_times_mean_free_path_1e-16_ohm_m2": 48.9, "lowest_plasma_frequency_eV": 0.61, "highest_plasma_frequency_eV": 2.01, "resistivity_times_mean_free_path_along_best_axis_1e-16_ohm_m2": 34.2, "resistivity_times_mean_free_path_along_worst_axis_1e-16_ohm_m2": 355, "spin_polarisation_of_current_percent": 100}, "ground_state": {"method": "r²SCAN", "program": "dft", "energy_above_hull_meV_per_atom": 4, "magnetic_order": "ferromagnetic"}, "notes_on_the_results": {"notes": ["The plasma frequency is 2.01 eV in the ab plane and 0.61 along c, with a root mean square of 1.68.", "The resistivity times λ is 34.2 × 10⁻¹⁶ Ω m² in the ab plane and 355 along c, with a harmonic mean of 48.9.", "The mean plasma frequency is 1.68 eV for the majority spin and 0.00 eV for the minority spin, which add in squares. In these sums the two spins have 0.26 and 0.00 states per eV and atom. With one relaxation time, the current's spin polarisation is 100%, in favour of the majority spin.", "The remaining notes are on the crystal's structure and ground state.", "Spin–orbit coupling takes the ground state's density of states at the Fermi level from 0.27 to 0.44 per eV per atom."]}, "run_times": {"this_property": ["r²SCAN single point with band energies, 5 runs (7 atoms, 800 k-points, spin-polarised): from 10 s (bands at 87 k-points) to 16 s (bands at 380 k-points) on 16 vCPUs (AMD EPYC), summing to 70 s.", "BoltzTraP2, band interpolation and Boltzmann transport, 3 runs (7 atoms, 4 bands): from 3 s (87 irreducible k-points) to 4 s (380 irreducible k-points) on 4 vCPUs (AMD EPYC), summing to 10 s.", "Together these used 19 vCPU-minutes."]}}